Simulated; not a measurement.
{"formula": "ZrAuInGa", "space_group": "Pmmm", "property": "Mössbauer parameters", "of": {"nucleus": "197Au"}, "method": {"name": "r²SCAN", "program": "dft", "known_error": "Those of linear gold(I) were 11 to 38% too small, and those of square-planar gold(III) up to 1.9 mm/s off, most of all where the measured one is near zero."}, "notes": ["Spin–orbit coupling is left out, which can move the gradients at and beside Au and In. In our tests it moved some heavy elements' by next to nothing, and Bi's in Bi₂Se₃ by over half.", "The line was fitted to shifts from −1.47 to +2.45 mm/s, so one outside that range may be further off."], "values": {"sites": {"Au": {"isomer_shift_mm_per_s": null, "quadrupole_splitting_mm_per_s": 1.8, "Vzz_1e21_V_per_m2": 17.0, "asymmetry": 0.03, "Vzz_axis": "along b"}}}, "structure": {"cell": {"a": 4.121, "b": 4.135, "c": 4.478}, "sites": [["Zr", "1a", 0, 0, 0], ["Au", "1d", 0.5, 0, 0.5], ["In", "1g", 0, 0.5, 0.5], ["Ga", "1f", 0.5, 0.5, 0]], "relaxed_in": "r²SCAN", "starting_structure": "a calculated one from the Alexandria database"}, "ground_state": {"method": "r²SCAN", "program": "dft", "energy_above_hull_meV_per_atom": 72, "magnetic_order": "none"}, "notes_on_the_results": {"notes": ["The parameters are for atoms at rest. Velocities are for the γ ray of 77.3 keV. The splitting has the sign of eQVzz, for the ground level's tabulated quadrupole moment Q of +547 mb (Stone, IAEA, INDC(NDS)-0833, 2021).", "At Au the isomer shift comes out as +3.27 mm/s.", "By Löwdin's projections in the DFT code, Au's d orbitals hold 9.59 electrons, and dxy + dx²−y² − (dxz + dyz)/2 − dz² is −0.04, with z along the axis of Vzz. These counts move charge from anions to cations, so they compare only between sites with like neighbours, and to about 0.03 electron. A positive imbalance makes Vzz more positive, but uneven p orbitals, which aren't counted, often outweigh it.", "The isomer shift is against a source in Pt, from the density at the nucleus by a straight line that is fitted to the measured shifts of 12 sites. It misses those by nearly a fifth of their range, so the shift isn't given as a value."]}, "run_times": {"this_property": ["r²SCAN single point with electric field gradients (4 atoms, 12,996 k-points): 2.0 min on 4 vCPUs (Intel Xeon).", "r²SCAN single point with electric field gradients on a coarser k-mesh as a check (4 atoms, 5,096 k-points): 81 s on 4 vCPUs (Intel Xeon).", "r²SCAN single point (4 atoms, 2,808 k-points): 41 s on 4 vCPUs (AMD EPYC).", "Together these used 16 vCPU-minutes."]}}